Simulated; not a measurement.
{"material": "amorphous SiO₂/largely crystalline HfO₂ with an oxide layer of 75% Ta and 25% Cs", "family": "dipole layers between amorphous silica and largely crystalline hafnia", "design": {"dopant": "Ta", "codopant": "Cs", "share": 25}, "added_cations_1e14_per_cm2": {"Cs": 1.81, "Ta": 5.44}, "method": "Learned potentials made this structure. NEP89 quenched the two films, and PET-MAD relaxed them, and then, with every mass set to 25 u, melted the middle of the stack at 5000 K, held it at 3200 K for 4.5 ps, cooled it to 1400 K in 9 ps and then to 100 K, and relaxed it. r²SCAN at 500 eV (PAW, Γ point, dipole correction) then relaxed it for up to 12 steps, towards 0.12 eV/Å. Atoms tagged 0 stayed where the potentials put them, and those tagged 2 moved as one body. The undoped stacks' and crystalline oxides' values were calculated beforehand in the DFT code, with the same PAW files. A threshold shift is the vacuum step of a blank, which is the same stack with a layer of HfO₂, less this stack's.", "check_against_measurements": "This method missed its check: for six elements, differences between mean shifts were 0.32 V off, where 0.25 was allowed and predicting no change gives 0.44. That supports a large change's direction, and not its size. The other quantities are unchecked. No measured shift was compared for Cs.", "limits": "There is no silicon channel, gate metal or fixed charge, and the layer was put at the interface by hand. The potentials have no explicit long-range electrostatics. PET-MAD's energies favour large dipoles more than r²SCAN's do, so it probably exaggerates differences between layers. The slab's free faces can set its gap. The melt's height is fixed by an assumed volume for each oxide, which the added thickness mostly repeats.", "note": "This is one small glass. Its step scatters from glass to glass by 0.6 to 1.2 V, depending on the layer, so only the mean of many is a prediction. A state's shares are as the DFT code divides it among the atoms, and another division would give other shares.", "zero_of_the_shifts": "The blank only adds HfO₂ to HfO₂, which should shift nothing, yet its vacuum step lies 0.26 ± 0.05 V from that of the stack with no layer, for an unknown cause. So the zero of these shifts is unsure by about that much, and those from the blank were mostly more negative than the measured ones.", "threshold_shift_of_all_cells_V": {"mean": -0.837, "standard_error": 0.093, "cells": 128, "mean_from_the_stack_with_no_layer": -0.572}, "r2SCAN": {"vacuum_step_hafnia_less_silica_eV": -1.915, "slab_gap_eV": 2.678, "highest_filled_state_shares": {"O": 0.89, "Si": 0.05, "Hf": 0.0, "Ta": 0.0, "Cs": 0.05}, "lowest_empty_state_shares": {"O": 0.36, "Si": 0.0, "Hf": 0.11, "Ta": 0.53, "Cs": 0.0}, "threshold_shift_V": 0.999, "largest_force_left_eV_per_angstrom": 0.629, "dopants": {"Cs": {"effective_coordination_number": 5.7, "oxygen_bond_angstrom": 3.028, "share_of_its_oxygens_on_Si": 0.55, "share_of_its_oxygens_on_Hf": 0.27}, "Ta": {"effective_coordination_number": 4.74, "oxygen_bond_angstrom": 1.92, "share_of_its_oxygens_on_Si": 0.24, "share_of_its_oxygens_on_Hf": 0.6}}, "Si_O_Si_bridges": 44, "oxygens_on_one_Si": 8, "O_O_bonds": 0}, "structure_from_the_learned_potentials": {"cell_angstrom": [10.5, 10.5, 30.0], "elements": "O O O O O O O O O O Si O O Si O Si O Si Si Si O O Si O Si Si O O O O O O O O O Si Si Si Si O O O O Si Si Si Si O O O O O O Si O Si Si Si O Si Si O O O Si O O O O O O O O O Hf O O Hf O O O O Hf Hf O Hf Hf O O O O O O O Hf Hf Hf O O O Hf O O O O Hf O O O O O Hf Hf O O O O Hf O O O Hf Hf O O Hf Hf O O O Hf O Hf O O Hf Hf O Hf O Hf O O O Ta O O O O Cs O O Ta Ta Ta O Ta O Cs Ta O O O O O O O O", "tags": "111111010110011001101100110001111110100000001100101011010100010101000000212212122222111121121111122112211112221212222211212122112222211111212211111111111111111111111111", "positions_angstrom": [[2.243, 4.626, 11.831], [3.776, 6.598, 12.25], [9.445, 10.132, 10.86], [1.373, 0.417, 9.859], [9.713, 3.813, 10.256], [0.9, 6.118, 13.303], [4.453, 9.65, 6.775], [8.637, 1.939, 11.883], [8.537, 1.467, 6.326], [9.344, 6.148, 11.368], [3.654, 5.193, 11.368], [7.376, 3.233, 5.013], [0.946, 4.693, 7.015], [4.003, 2.605, 12.267], [5.666, 10.487, 10.494], [6.876, 3.673, 8.936], [5.668, 2.308, 6.538], [5.73, 0.005, 12.105], [1.714, 1.966, 10.257], [7.638, 4.477, 6.054], [7.433, 4.824, 9.939], [6.96, 2.123, 9.449], [7.037, 1.801, 5.798], [3.736, 7.984, 8.834], [9.809, 3.006, 11.651], [10.387, 10.285, 9.56], [4.227, 7.091, 6.427], [0.634, 2.072, 6.606], [2.06, 8.692, 6.908], [9.679, 0.156, 13.559], [4.74, 4.013, 11.772], [3.809, 5.663, 9.858], [7.269, 10.358, 12.531], [0.726, 2.262, 11.515], [9.053, 6.283, 14.173], [10.15, 5.696, 7.038], [9.882, 5.721, 12.892], [1.544, 3.213, 7.344], [5.978, 0.838, 9.185], [6.539, 0.26, 5.421], [0.088, 8.867, 8.74], [5.784, 6.479, 8.403], [7.687, 3.846, 7.552], [4.573, 2.698, 7.664], [5.078, 7.584, 12.334], [4.748, 6.933, 9.515], [0.469, 8.68, 7.158], [9.09, 5.178, 5.913], [5.617, 7.449, 10.797], [5.279, 3.87, 8.578], [7.286, 5.832, 15.875], [10.352, 9.984, 6.383], [3.171, 2.054, 10.974], [8.843, 0.323, 12.26], [9.738, 0.863, 8.513], [8.854, 6.351, 15.799], [5.798, 6.813, 6.796], [9.023, 5.247, 10.011], [4.536, 1.378, 8.62], [9.944, 0.983, 6.912], [3.575, 8.362, 7.245], [5.922, 6.907, 13.574], [6.461, 5.6, 5.967], [3.168, 3.065, 13.597], [6.073, 9.755, 6.638], [4.91, 9.174, 12.639], [9.519, 5.755, 8.532], [6.605, 8.215, 6.486], [3.15, 3.108, 7.003], [6.627, 10.364, 8.053], [1.504, 2.949, 8.932], [10.481, 7.232, 6.641], [4.549, 1.274, 23.17], [2.881, 5.172, 17.802], [1.047, 7.995, 24.559], [1.044, 9.249, 22.976], [7.981, 1.896, 19.262], [6.296, 5.41, 23.459], [9.661, 7.733, 21.138], [1.049, 6.523, 23.172], [6.295, 4.036, 24.929], [8.043, 9.251, 22.976], [9.796, 5.412, 23.459], [4.549, 2.743, 24.561], [5.735, 2.27, 17.522], [1.06, 3.829, 20.843], [0.849, 9.016, 20.814], [9.85, 5.097, 21.324], [8.046, 6.526, 23.169], [9.878, 2.593, 20.685], [6.198, 2.589, 20.861], [1.05, 3.998, 22.979], [5.284, 7.655, 16.416], [9.174, 0.211, 17.036], [2.582, 6.724, 19.102], [9.677, 6.312, 19.648], [9.944, 1.364, 18.87], [2.798, 1.596, 24.987], [2.796, 4.037, 24.938], [1.412, 2.485, 19.25], [8.061, 3.487, 20.809], [9.792, 1.597, 24.986], [2.798, 6.847, 24.987], [6.3, 10.341, 21.006], [7.964, 7.561, 19.056], [4.498, 3.808, 20.891], [6.172, 5.133, 21.366], [6.296, 9.287, 24.934], [8.047, 1.279, 23.161], [4.547, 6.526, 23.168], [2.772, 2.814, 16.949], [9.794, 0.161, 23.46], [6.075, 1.255, 19.22], [6.295, 6.845, 24.986], [9.796, 6.847, 24.985], [4.553, 9.25, 22.974], [4.544, 3.998, 22.978], [2.796, 0.161, 23.459], [8.014, 4.986, 19.467], [9.785, 10.304, 21.442], [1.046, 1.274, 23.176], [4.584, 8.91, 20.864], [4.548, 7.995, 24.559], [6.351, 7.798, 21.14], [2.797, 9.288, 24.928], [8.047, 2.745, 24.555], [8.088, 9.031, 20.913], [4.212, 10.29, 19.217], [8.047, 4.003, 22.973], [6.301, 1.594, 24.984], [8.046, 7.996, 24.56], [9.795, 4.039, 24.93], [6.299, 0.158, 23.458], [2.828, 5.134, 21.055], [9.007, 9.817, 19.254], [1.028, 4.107, 17.204], [6.351, 6.299, 19.725], [4.165, 2.355, 19.348], [1.047, 2.747, 24.563], [2.725, 7.986, 20.831], [2.798, 5.409, 23.464], [9.792, 9.288, 24.932], [0.737, 7.617, 19.237], [3.588, 5.866, 14.719], [2.685, 1.183, 19.917], [2.739, 2.525, 21.337], [9.901, 5.597, 16.798], [2.812, 8.16, 17.693], [8.738, 7.924, 16.324], [7.904, 2.326, 15.148], [4.702, 7.49, 19.265], [9.758, 4.077, 12.886], [4.409, 9.093, 17.462], [2.26, 4.857, 13.846], [4.333, 3.61, 17.512], [5.072, 4.745, 19.101], [8.252, 9.249, 17.585], [1.149, 0.034, 19.385], [1.504, 0.702, 14.922], [5.477, 6.203, 15.297], [0.753, 5.056, 19.178], [6.465, 9.864, 17.922], [10.2, 2.66, 17.413], [5.153, 4.455, 16.062], [2.829, 10.427, 21.367], [5.052, 1.399, 12.655], [4.002, 10.285, 16.27], [1.215, 4.172, 15.206]]}, "structure_after_r2SCAN": {"cell_angstrom": [10.5, 10.5, 30.0], "elements": "O O O O O O O O O O Si O O Si O Si O Si Si Si O O Si O Si Si O O O O O O O O O Si Si Si Si O O O O Si Si Si Si O O O O O O Si O Si Si Si O Si Si O O O Si O O O O O O O O O Hf O O Hf O O O O Hf Hf O Hf Hf O O O O O O O Hf Hf Hf O O O Hf O O O O Hf O O O O O Hf Hf O O O O Hf O O O Hf Hf O O Hf Hf O O O Hf O Hf O O Hf Hf O Hf O Hf O O O Ta O O O O Cs O O Ta Ta Ta O Ta O Cs Ta O O O O O O O O", "tags": "111111010110011001101100110001111110100000001100101011010100010101000000212212122222111121121111122112211112221212222211212122112222211111212211111111111111111111111111", "positions_angstrom": [[2.03, 4.692, 11.756], [3.549, 6.799, 12.141], [9.456, 10.14, 10.844], [1.416, 0.364, 9.801], [9.679, 3.773, 10.21], [0.697, 6.171, 13.381], [4.453, 9.65, 6.775], [8.65, 1.947, 11.895], [8.537, 1.467, 6.326], [9.262, 6.096, 11.351], [3.468, 5.289, 11.438], [7.376, 3.233, 5.013], [0.946, 4.693, 7.015], [3.864, 2.593, 12.274], [5.63, 10.49, 10.487], [6.876, 3.673, 8.936], [5.668, 2.308, 6.538], [5.69, 0.035, 12.09], [1.742, 1.922, 10.185], [7.638, 4.477, 6.054], [7.411, 4.818, 9.943], [6.959, 2.122, 9.46], [7.037, 1.801, 5.798], [3.736, 7.984, 8.834], [9.852, 2.952, 11.583], [10.394, 10.281, 9.538], [4.227, 7.091, 6.427], [0.634, 2.072, 6.606], [2.06, 8.692, 6.908], [9.65, 0.066, 13.523], [4.518, 4.1, 11.988], [3.805, 5.624, 9.908], [7.232, 10.41, 12.498], [0.718, 2.15, 11.418], [8.755, 5.924, 14.079], [10.15, 5.696, 7.038], [9.764, 5.669, 12.863], [1.544, 3.213, 7.344], [5.978, 0.838, 9.185], [6.539, 0.26, 5.421], [0.088, 8.867, 8.74], [5.784, 6.479, 8.403], [7.687, 3.846, 7.552], [4.573, 2.698, 7.664], [4.958, 7.6, 12.293], [4.724, 6.896, 9.514], [0.469, 8.68, 7.158], [9.09, 5.178, 5.913], [5.584, 7.432, 10.801], [5.279, 3.87, 8.578], [6.86, 5.281, 15.581], [10.352, 9.984, 6.383], [3.189, 2.062, 10.892], [8.822, 0.318, 12.241], [9.738, 0.863, 8.513], [8.319, 6.016, 15.655], [5.798, 6.813, 6.796], [8.999, 5.216, 9.979], [4.536, 1.378, 8.62], [9.944, 0.983, 6.912], [3.575, 8.362, 7.245], [5.662, 6.786, 13.526], [6.461, 5.6, 5.967], [2.797, 2.84, 13.471], [6.073, 9.755, 6.638], [4.889, 9.195, 12.63], [9.519, 5.755, 8.532], [6.605, 8.215, 6.486], [3.15, 3.108, 7.003], [6.627, 10.364, 8.053], [1.504, 2.949, 8.932], [10.481, 7.232, 6.641], [3.956, 0.655, 22.83], [2.478, 4.536, 17.604], [0.454, 7.376, 24.219], [0.451, 8.63, 22.636], [7.414, 1.356, 18.996], [5.702, 4.791, 23.119], [9.055, 7.127, 20.698], [0.456, 5.904, 22.832], [5.702, 3.417, 24.589], [7.45, 8.632, 22.636], [9.203, 4.793, 23.119], [3.955, 2.124, 24.221], [5.284, 1.72, 17.224], [0.48, 3.269, 20.513], [0.232, 8.42, 20.454], [9.27, 4.484, 20.934], [7.453, 5.907, 22.829], [9.35, 1.997, 20.339], [5.643, 2.035, 20.587], [0.457, 3.379, 22.639], [4.875, 7.055, 16.334], [8.414, -0.142, 16.756], [2.011, 6.146, 18.822], [9.111, 5.719, 19.066], [9.357, 0.838, 18.521], [2.205, 0.977, 24.647], [2.203, 3.418, 24.598], [0.919, 1.969, 18.876], [7.53, 2.942, 20.477], [9.199, 0.978, 24.646], [2.205, 6.228, 24.647], [5.68, 9.764, 20.662], [7.33, 7.044, 18.671], [3.949, 3.236, 20.557], [5.579, 4.577, 21.04], [5.703, 8.668, 24.595], [7.454, 0.66, 22.821], [3.954, 5.907, 22.828], [2.368, 2.217, 16.601], [9.201, -0.458, 23.12], [5.517, 0.704, 18.966], [5.702, 6.226, 24.646], [9.203, 6.228, 24.645], [3.96, 8.631, 22.634], [3.951, 3.379, 22.638], [2.203, -0.458, 23.119], [7.427, 4.431, 19.137], [9.18, 9.688, 21.115], [0.452, 0.655, 22.836], [3.998, 8.32, 20.546], [3.955, 7.376, 24.219], [5.782, 7.226, 20.832], [2.204, 8.669, 24.588], [7.453, 2.126, 24.215], [7.526, 8.412, 20.567], [3.56, 9.701, 18.871], [7.454, 3.384, 22.633], [5.708, 0.975, 24.644], [7.453, 7.376, 24.22], [9.202, 3.42, 24.591], [5.706, -0.461, 23.119], [2.273, 4.549, 20.74], [8.47, 9.259, 18.911], [0.755, 3.369, 17.037], [5.795, 5.751, 19.402], [3.627, 1.772, 19.036], [0.453, 2.128, 24.224], [2.116, 7.408, 20.519], [2.204, 4.79, 23.124], [9.198, 8.669, 24.592], [0.19, 7.075, 18.879], [3.219, 5.543, 14.444], [2.128, 0.602, 19.604], [2.153, 1.932, 21.017], [9.178, 5.405, 16.867], [2.262, 7.496, 17.336], [8.059, 7.6, 15.939], [7.559, 2.135, 15.004], [4.098, 6.892, 19.001], [10.009, 4.032, 12.795], [3.804, 8.511, 17.167], [1.798, 4.57, 13.749], [3.939, 3.07, 17.166], [4.635, 4.126, 18.766], [7.588, 8.829, 17.288], [0.552, -0.483, 19.099], [1.709, -0.556, 13.514], [5.084, 5.772, 15.051], [0.281, 4.501, 18.839], [5.802, 9.362, 17.679], [9.62, 2.234, 17.171], [4.7, 3.963, 15.718], [2.274, 9.838, 21.04], [4.973, 1.416, 12.646], [3.446, 9.573, 15.844], [0.743, 4.005, 15.186]]}, "run_times": ["melt and quench of 2 cells with the learned potential PET-MAD, 64 runs (168 atoms): 2,110 to 6,771 s each on 4 vCPUs (AMD EPYC, Intel Xeon).", "r²SCAN relaxation, 128 runs (168 atoms): 144 to 1,174 s each on 16 vCPUs (AMD EPYC, Intel Xeon).", "HSE06 single point, 4 runs (168 atoms): 467 to 1,101 s each on 16 vCPUs (AMD EPYC)."]}